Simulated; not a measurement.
{"formula": "GaP", "space_group": "F-43m", "property": "an insulator's onset of absorption, refractive index and limiting solar efficiency", "method": {"name": "an absorption spectrum, starting from the crystal as relaxed in r²SCAN", "program": "dft", "settings": {"gap": "own", "wavelength": 589, "thickness": 500}, "run_in": "r²SCAN", "by_quantity": ["optical gap: r²SCAN with independent particles and r²SCAN's gap, where absorption reaches 1 per μm; by direct transitions alone, 0.58 eV above the indirect gap", "birefringence: r²SCAN with independent particles and r²SCAN's gap, at 589 nm; in size", "birefringence: r²SCAN with independent particles and r²SCAN's gap, at long wavelengths; in size", "electronic permittivity: r²SCAN with independent particles and r²SCAN's gap", "refractive index: r²SCAN with independent particles and r²SCAN's gap, at 589 nm", "refractive index: r²SCAN with independent particles and r²SCAN's gap, at long wavelengths"], "in_general": "Direct transitions are summed as independent particles, usually on r²SCAN's bands, and all are moved by one shift, to the chosen method's least direct gap. Excitons, local fields, phonons and spin–orbit coupling are left out. Abbe numbers are typically a quarter too high, and absorption near the edge is often only half the measured. The DFT code gives the shifted dielectric function and the gap's transitions, from few k-points, since it interpolates by k·p theory. Our own scripts work out the absorption, indices, Kane energy and a film's limiting efficiency under NREL's ASTM G173 spectrum."}, "values": {"photon_energy_at_which_absorption_reaches_1_per_μm_in_eV": "2.42 (by direct transitions alone, 0.58 eV above the indirect gap)", "height_of_the_onset_of_absorption_above_the_band_gap_in_eV": 0.58, "Kane_energy_of_the_transition_across_the_least_direct_gap_in_eV": 16.88, "spread_of_the_onset_of_absorption_between_polarisations_in_eV": 0, "absorption_coefficient_at_589_nm_in_per_μm": 0, "limiting_solar_efficiency_of_a_film_500_nm_thick_in_%": 9.8, "refractive_index_at_589_nm": 3.47, "refractive_index_at_589_nm_if_that_lies_below_the_direct_gap": 3.47, "long-wave_refractive_index_by_independent_particles": 3.09, "electronic_permittivity_by_independent_particles": 9.54, "birefringence_at_589_nm": 0, "birefringence_at_589_nm_if_that_lies_below_the_direct_gap": 0, "long-wave_birefringence_by_independent_particles": 0, "Abbe_number": null}, "structure": {"cell": {"a": 5.451}, "sites": [["Ga", "4a", 0, 0, 0], ["P", "4c", 0.25, 0.25, 0.25]], "relaxed_in": "r²SCAN", "starting_structure": "a measured one from the Crystallography Open Database"}, "notes_on_the_results": {"notes": ["Optical spectrum by independent particles, in the DFT code with r²SCAN, without excitons, local fields, phonons or spin–orbit coupling. The least direct gap is the same as in r²SCAN, 2.36 eV. The band gap in r²SCAN is 1.84 eV, and without phonons nothing is absorbed between the two.", "The transition across r²SCAN's least direct gap, at Γ, is allowed: its Kane energy 2|p|²/m is 16.88 eV, as a mean over polarisations. That is summed over the 3 transitions within about 0.03 eV of the lowest.", "Averaged over polarisations, absorption reaches 1 per μm (10⁴ cm⁻¹) at 2.42 eV, which is 0.58 eV above the band gap of 1.84 eV, and 10 per μm at 3.15 eV. At 589 nm (2.10 eV) there is none.", "Up to 9 eV, the mean ε₂ has a peak of 36 at 4.9 eV.", "With the ions held, the mean permittivity is 9.54 in the static limit, for a long-wave index of 3.09. At 589 nm the refractive index is 3.47. The index rises by 0.3912 from 656 to 486 nm, for an Abbe number of 6.3, which doesn't count, since the crystal absorbs at or near those wavelengths.", "Sunlight (AM1.5G) offers 18.5 mA/cm² above the band gap of 1.84 eV, of which a film 500 nm thick on a mirror, with no reflection at its front, absorbs 7.0 by direct transitions. With only the radiative loss of a perfect absorber with that gap, the film's efficiency would be 9.8%."]}, "run_times": {"this_calculation": ["r²SCAN single point with independent-particle optics, 2 runs (2 atoms, 432 k-points): 2 s (1 k-point for the optics, 5 empty bands) and 3 s (9 empty bands) on 4 vCPUs (Intel Xeon)."]}}